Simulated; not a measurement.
{"formula": "Mg2In9Ga", "space_group": "P4/mmm", "property": "electric field gradients and quadrupole couplings", "method": {"name": "r²SCAN", "program": "dft", "known_error": "In our tests on 74 crystals, 83 quadrupole couplings of various elements lay typically 10% from the measured ones, and within 25% four times in five, though small ones can be far off."}, "notes": ["Spin–orbit coupling is left out, which can move the gradients at and beside In. In our tests it moved some heavy elements' by next to nothing, and Bi's in Bi₂Se₃ by over half."], "caution": "Some of these results are doubtful; see the notes after them.", "values": {"sites": null}, "structure": {"cell": {"a": 4.55, "c": 14.085}, "sites": [["Mg", "2g", 0, 0, 0.3338], ["In", "1c", 0.5, 0.5, 0], ["In", "2e", 0, 0.5, 0.5], ["In", "2h", 0.5, 0.5, 0.3341], ["In", "4i", 0, 0.5, 0.1669], ["Ga", "1a", 0, 0, 0]], "relaxed_in": "r²SCAN", "starting_structure": "a calculated one from the Alexandria database"}, "ground_state": {"method": "r²SCAN", "program": "dft", "energy_above_hull_meV_per_atom": 39, "magnetic_order": "none"}, "notes_on_the_results": {"notes": ["The gradients are for atoms at rest. Vzz is the tensor's principal value of largest size, in 10²¹ V/m², and η its asymmetry. C_Q is the size of eQVzz/h, for ⁶⁹Ga, which has spin 3/2 and Q = +171 mb (Stone, IAEA, INDC(NDS)-0833, 2021). A site's number counts its element's sites in the structure's order. None is given as a value, since a gradient at Ga didn't settle.", "The gradient at Ga didn't settle, since its Vzz of about +0.64 changes by 0.57 on a coarser mesh of k-points.", "Vzz at other sites: Mg +0.09, In1 −0.73, In2 +2.36, In3 +4.40, In4 −1.34. Vzz at In1 is unsure, since it changes much with the k-points.", "At another element's site that isn't called unsure, a coarser mesh of k-points may change the gradient by up to a quarter, or by 0.04 × 10²¹ V/m² where it is small."]}, "run_times": {"this_property": ["r²SCAN single point with electric field gradients (12 atoms, 600 k-points): 11 s on 16 vCPUs (AMD EPYC).", "r²SCAN single point with electric field gradients (12 atoms, 324 k-points): 29 s on 4 vCPUs (AMD EPYC).", "Together these used 4.9 vCPU-minutes."]}}